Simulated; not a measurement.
{"film": "amorphous In–Zn oxide (In:Zn = 1:5)", "defect": "an oxygen vacancy", "method": "Plane-wave PAW DFT in VASP 6.6.1, with the potentials In_d, Ga_d_GW, Zn, O and H, at 450 eV, in a periodic amorphous cell of about 72 metal atoms, made self-consistent at the one k-point (¼, ¼, ¼). Each run begins with a rough one in PBEsol, which in a charged cell gives a BRMIX warning, as it starts from neutral atoms. Every run is a single point at a structure that r²SCAN relaxed in our DFT code, in a cell that a learned potential had quenched. A defect's structure is a minimum from a search about one site. It needn't be the lowest there, nor its charge the stable one. The cell has one defect for about 100 O, and a uniform background cancels any charge. Its O are matched to the perfect film's by the least movement, which also names any vacant site, and a distance from the defect is from the nearest of that site and its H. The O K edge is the absorption of X-rays by one O's 1s electron, in the dipole approximation, as the mean of three polarisations. The cell is made self-consistent, without spin, with a whole 1s electron or half of one taken from that O and from the cell, in the meta-GGA r²SCAN or LAK. With that density held, the empty levels are found at four special k-points. A line's energy is its level, plus the cost in total energy of the whole hole in the same functional, plus one constant for each method, which puts crystalline ZnO's highest peak at 537.6 eV, the median of seven published spectra, which span 1.1 eV. Lines are Gaussians, 1 eV wide at half height, and there are no vibrations or excitations of a second electron. Everything is for 528 to 548 eV. The edge is where the cross-section first reaches 0.25 Mb, the mean energy is weighted by it, and a peak is a maximum that stands out by 3% of the highest. An initial-state shift is the depth of r²SCAN's 1s level with no hole, less the mean in the perfect cell. For that, the levels of the half of the atoms that lie furthest from the defect are aligned with the perfect cell's. The O is the hydroxyl's, or at a vacancy the one within 4 Å whose level the vacancy changes most, up or down. It's compared with the O at the same site of the perfect film. A film's spectrum would be the mean over all its O. In, Ga and Zn count as bonded to O within 2.65, 2.35 and 2.5 Å, and to H within 2.45, 2.2 and 2.25, and H to O within 1.3.", "film's_making": "The film is modelled by 6 cubic, periodic and stoichiometric cells of 150 atoms, with no surface and no hydrogen of their own. A learned potential cooled each from a melt, at 30 K/ps from 1,900 to 700 K, at no pressure. Most compositions were cooled more slowly, but those like this one then tend to crystallise. 2 more of this film's cells were dropped for beginning to crystallise. r²SCAN relaxed the cells to zero pressure, though a cube keeps a shear stress of about 1 GPa, and aged them: it put a vacancy (neutral, and +2) or a proton at each O, or a hydride beside each metal atom, relaxed, undid that and relaxed again, and kept any form that was over 0.04 eV lower with no O–O or metal–metal bond. A wider search can still find lower ones. A sputtered or ALD film isn't made so, and its structure may differ.", "known_errors": "At three sites in r²SCAN with a whole hole, a 3×3×3 mesh in place of the four k-points changed the cross-section by 1% on average, and moved the edge and peaks by at most 0.1 eV, though a faint peak can come or go. No larger cell was tried, and no second code has repeated a spectrum.", "lab_check": "Six measured peaks of crystalline β-Ga₂O₃, In₂O₃ and Mg(OH)₂ were compared with our nearest ones. On the scale that we had fixed beforehand, from the highest peaks of ZnO and MgO, r²SCAN's with a whole hole were 1.0 eV off on average, or 30% of the peaks' spacing, which misses our bar of 15%. That matched different peaks of MgO, so after seeing the spectra we set the scale here on ZnO alone. On it the miss is 0.5 eV (15%) with a whole hole in either functional, which is no fresh test. Half a hole does as well on the oxides, but gives no separate first peak in the hydroxide. The heights weren't checked, and we found no measured spectrum of a film like these or of a defect.", "series": "O K edges: oxygen vacancies in amorphous In–Zn oxide (In:Zn = 1:5)", "cell": {"name": "cell 3, site 128", "atoms_with_no_defect": "In12 Zn60 O78", "side_Å": 12.24, "film's_density_g/cm³": 5.92}, "charge": "0", "metals_about_the_vacant_site_in_the_perfect_film": "In2Zn2", "atoms_within_4_Å_of_the_defect_or_described_below,_by_their_numbers_in_this_cell,_xyz_in_Å": "the vacant site: 0.00 0.00 0.00; In 11: -1.70 -0.01 -0.12; Zn 31: 0.57 1.83 0.03; Zn 48: 0.06 -1.48 1.44; O 112: 1.15 1.36 1.85; In 2: 2.40 -0.35 -1.54; O 86: -2.08 1.28 1.59; O 107: 2.28 1.62 -0.87; O 80: 0.87 -1.70 -2.27; O 105: -0.07 2.17 -2.04; O 100: -2.09 -0.12 -2.24; O 145: 2.85 -1.26 0.33; Zn 44: 2.51 -0.19 2.00; O 118: 0.45 -3.23 0.63; O 99: -1.67 -1.83 2.24; Zn 41: -0.08 -3.11 -1.26; Zn 19: -0.50 1.92 2.70; O 87: 1.26 -1.32 3.04; Zn 25: -0.81 -1.15 -3.30; O 72: 0.13 3.72 0.37; Zn 40: -2.30 -0.13 3.00; O 135: -3.66 -1.02 0.12; Zn 56: -1.47 1.53 -3.20; O 76: -2.10 -3.17 -0.92", "about_this_form": ["In r²SCAN this form's highest filled level lies over the conduction edge or within 0.3 eV of it, so in a larger cell the band may take its electrons."], "O": "atom 86", "is": "the most changed O within 4 Å", "neighbours_(and_how_many_O_each_metal_has)": "Zn at 1.96 Å (4 O), Zn at 2.01 Å (4 O), Zn at 2.04 Å (4 O), In at 2.17 Å (3 O)", "from_the_defect_Å": 2.91, "in_the_perfect_film": "Zn at 1.99 Å (4 O), Zn at 2.00 Å (4 O), Zn at 2.06 Å (4 O), In at 2.08 Å (5 O)", "moved_from_there_Å": 0.1, "initial-state_shift_in_r²SCAN_eV": -0.14, "of_which_the_change_from_the_perfect_film_eV": -0.41, "absorption_in_the_perfect_film": {"cross-section_in_Mb_at_every_0.5_eV_from_528_eV": {"r²SCAN, whole hole": "0.00 0.00 0.00 0.00 0.00 0.02 0.08 0.19 0.32 0.41 0.54 0.75 0.90 0.93 0.92 0.85 0.77 0.71 0.79 1.04 1.15 0.96 0.73 0.57 0.48 0.45 0.44 0.40 0.34 0.30 0.28 0.27 0.28 0.31 0.32 0.32 0.34 0.37 0.38 0.34 0.31", "r²SCAN, half a hole": "0.00 0.00 0.00 0.00 0.01 0.05 0.13 0.26 0.36 0.46 0.60 0.74 0.81 0.86 0.92 0.90 0.82 0.79 0.96 1.27 1.37 1.18 0.97 0.80 0.69 0.67 0.62 0.51 0.42 0.37 0.34 0.35 0.36 0.37 0.37 0.38 0.41 0.43 0.40 0.36 0.36", "LAK, whole hole": "0.00 0.00 0.00 0.00 0.00 0.03 0.10 0.22 0.33 0.40 0.54 0.74 0.87 0.90 0.90 0.82 0.74 0.69 0.77 1.00 1.10 0.92 0.70 0.55 0.46 0.43 0.42 0.39 0.33 0.29 0.27 0.26 0.27 0.30 0.31 0.31 0.33 0.37 0.38 0.33 0.31"}, "peaks_in_eV_(and_Mb)": {"r²SCAN, whole hole": "534.6 (0.93), 537.9 (1.15), 546.8 (0.38)", "r²SCAN, half a hole": "535.1 (0.92), 537.9 (1.38), 546.4 (0.43)", "LAK, whole hole": "534.7 (0.91), 537.9 (1.11), 546.8 (0.38)"}, "edge_eV": {"r²SCAN, whole hole": 531.7, "r²SCAN, half a hole": 531.48, "LAK, whole hole": 531.63}, "mean_energy_eV": {"r²SCAN, whole hole": 538.39, "r²SCAN, half a hole": 538.58, "LAK, whole hole": 538.36}}, "absorption_with_the_defect": {"cross-section_in_Mb_at_every_0.5_eV_from_528_eV": {"r²SCAN, whole hole": "0.00 0.00 0.00 0.00 0.02 0.06 0.14 0.24 0.32 0.36 0.44 0.58 0.80 0.94 0.94 0.92 0.91 0.99 1.11 1.05 0.80 0.62 0.58 0.53 0.48 0.43 0.39 0.33 0.30 0.30 0.32 0.33 0.34 0.35 0.39 0.40 0.41 0.42 0.42 0.38 0.33", "r²SCAN, half a hole": "0.00 0.00 0.01 0.04 0.09 0.15 0.24 0.33 0.34 0.37 0.45 0.62 0.78 0.86 0.90 0.90 0.96 1.22 1.43 1.26 0.96 0.84 0.79 0.74 0.68 0.59 0.48 0.40 0.38 0.39 0.40 0.41 0.41 0.43 0.44 0.45 0.48 0.50 0.47 0.40 0.36", "LAK, whole hole": "0.00 0.00 0.00 0.00 0.02 0.07 0.16 0.26 0.32 0.35 0.44 0.58 0.80 0.94 0.93 0.89 0.89 0.97 1.07 0.99 0.74 0.58 0.55 0.51 0.46 0.42 0.38 0.33 0.29 0.29 0.30 0.32 0.33 0.34 0.37 0.39 0.40 0.42 0.41 0.37 0.32"}, "peaks_in_eV_(and_Mb)": {"r²SCAN, whole hole": "534.7 (0.95), 537.1 (1.12), 546.7 (0.43)", "r²SCAN, half a hole": "537.0 (1.43), 546.5 (0.50)", "LAK, whole hole": "534.6 (0.94), 537.1 (1.07), 546.7 (0.42)"}, "edge_eV": {"r²SCAN, whole hole": 531.53, "r²SCAN, half a hole": 531.05, "LAK, whole hole": 531.45}, "mean_energy_eV": {"r²SCAN, whole hole": 538.52, "r²SCAN, half a hole": 538.61, "LAK, whole hole": 538.47}}, "change_from_the_perfect_film_eV": {"edge": {"r²SCAN, whole hole": -0.17, "r²SCAN, half a hole": -0.43, "LAK, whole hole": -0.18}, "mean energy": {"r²SCAN, whole hole": 0.13, "r²SCAN, half a hole": 0.03, "LAK, whole hole": 0.12}}, "run_times": ["r²SCAN ground state, with core levels and field gradients, in VASP, 2 runs (149 to 150 atoms): 260 to 383 s each on 16 vCPUs (AMD EPYC).", "r²SCAN single point with a core hole, and its absorption at that density, in VASP, 2 runs (149 to 150 atoms): 1,323 to 1,353 s each on 16 vCPUs (AMD EPYC).", "r²SCAN single point with half a core hole, and its absorption at that density, in VASP, 2 runs (149 to 150 atoms): 928 to 1,237 s each on 16 vCPUs (AMD EPYC).", "LAK single point with a core hole, and its absorption at that density, in VASP, 2 runs (149 to 150 atoms): 961 to 1,013 s each on 16 vCPUs (AMD EPYC).", "LAK ground state, with core levels and field gradients, in VASP, 2 runs (149 to 150 atoms): 376 to 459 s each on 16 vCPUs (AMD EPYC)."]}